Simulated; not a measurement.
{"series": "Decomposition of W(L)6 in the gas", "what_changes": "the ligand L", "about": "These values are gathered from the members' own records, and the series may have further members that aren't given here. A pair of members is compared in the methods that have both. The methods disagree on it if two put it in opposite orders, each by more than any stated margin, and it's otherwise too close to tell if one is within that margin. Signs are counted likewise. A percentage is null where the mean size is within the margin. Agreement between methods doesn't show that they're right.", "quantities": [{"quantity": "log10 of the forward rate per second of the first step of decomposition, or of a ceiling on it, at 300 °C", "methods_and_checks": ["Single points in Gaussian bases in the DFT code, on PBE0-D3(BJ) structures, for the single steps that a search with the learned potential OrbMol-v2 found likeliest. Saddles have transition-state theory's rates, and bonds that break without one a ceiling, from rejoining at every collision. The rates are for 10 Pa of the vapour in 100 Pa of N2, and are forward ones alone, so less is lost where the products rejoin. Surfaces, chains and routes of several steps aren't counted, and can be far faster. Against 5 measured rates of silanes' and aluminium alkyls' eliminations at high pressure, the rates were off by a mean factor of 18.1 in ωB97M-V, 19.8 in PBE0-D3(BJ) and 86.0 in r²SCAN-D4. As free-energy barriers, in ωB97M-V, 8 differences between them of over 0.2 eV (0.68 on average) were 29% off, and 100% had the right sign. So ωB97M-V missed our pass mark (tenfold, with differences under 50% off and 85% right in sign). No transition metal's rate was checked, nor the slowing at low pressure."], "members": [{"member": "W(CH3)6", "note": "In ωB97M-V at 300 °C the fastest is W(CH3)6 → W(CH3)5 + CH3, which has only a ceiling. It's for single molecules, with no oligomer counted. Its own record has doubts.", "ωB97M-V": 5.5, "PBE0-D3(BJ)": 5.7, "r²SCAN-D4": 5.9, "ωB97M(2)": 4.8, "CCSD(T)": 5.3}, {"member": "WCl6", "note": "In ωB97M-V at 300 °C the fastest is WCl6 → WCl5 + Cl, which has only a ceiling. It's for single molecules, with no oligomer counted. Its own record has doubts.", "ωB97M-V": 0.5, "PBE0-D3(BJ)": -1.7, "r²SCAN-D4": -4.0, "ωB97M(2)": -1.1, "CCSD(T)": -0.4}, {"member": "WF6", "note": "In ωB97M-V at 300 °C the fastest is WF6 → WF5 + F, which has only a ceiling. It's for single molecules, with no oligomer counted.", "ωB97M-V": -24.4, "PBE0-D3(BJ)": -24.7, "r²SCAN-D4": -28.7, "ωB97M(2)": -25.5, "CCSD(T)": -25.7}], "agreement": {"margin": 0.5, "all methods": {"on_each_member's_sign": {"agree": 2, "disagree": 0, "too_close_to_tell": 1}, "on_each_pair's_order": {"agree": 3, "disagree": 0}}, "PBE0-D3(BJ) against ωB97M-V": {"on_each_member's_sign": {"agree": 2, "disagree": 0, "too_close_to_tell": 1}, "on_each_pair's_order": {"agree": 3, "disagree": 0}, "mean_difference": -0.767, "mean_absolute_difference_as_percent_of_the_mean_size": 8.9, "mean_absolute_difference_in_changes_between_members_as_percent_of_their_mean_size": 8.0}, "r²SCAN-D4 against ωB97M-V": {"on_each_member's_sign": {"agree": 2, "disagree": 0, "too_close_to_tell": 1}, "on_each_pair's_order": {"agree": 3, "disagree": 0}, "mean_difference": -2.8, "mean_absolute_difference_as_percent_of_the_mean_size": 30.3, "mean_absolute_difference_in_changes_between_members_as_percent_of_their_mean_size": 16.4}, "ωB97M(2) against ωB97M-V": {"on_each_member's_sign": {"agree": 2, "disagree": 0, "too_close_to_tell": 1}, "on_each_pair's_order": {"agree": 3, "disagree": 0}, "mean_difference": -1.13, "mean_absolute_difference_as_percent_of_the_mean_size": 11.2, "mean_absolute_difference_in_changes_between_members_as_percent_of_their_mean_size": 3.0}, "CCSD(T) against ωB97M-V": {"on_each_member's_sign": {"agree": 2, "disagree": 0, "too_close_to_tell": 1}, "on_each_pair's_order": {"agree": 3, "disagree": 0}, "mean_difference": -0.8, "mean_absolute_difference_as_percent_of_the_mean_size": 7.9, "mean_absolute_difference_in_changes_between_members_as_percent_of_their_mean_size": 3.7}}}]}